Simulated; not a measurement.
{"material": "amorphous SiO₂/largely crystalline HfO₂ with an oxide layer of Po", "family": "dipole layers between amorphous silica and largely crystalline hafnia", "design": {"dopant": "Po", "codopant": null, "share": 50}, "added_cations_1e14_per_cm2": {"Po": 7.26}, "method": "Learned potentials made this structure. NEP89 quenched the two films, and PET-MAD relaxed them, and then, with every mass set to 25 u, melted the middle of the stack at 5000 K, held it at 3200 K for 4.5 ps, cooled it to 1400 K in 9 ps and then to 100 K, and relaxed it. r²SCAN at 500 eV (PAW, Γ point, dipole correction) then relaxed it for up to 12 steps, towards 0.12 eV/Å. Atoms tagged 0 stayed where the potentials put them, and those tagged 2 moved as one body. The undoped stacks' and crystalline oxides' values were calculated beforehand in the DFT code, with the same PAW files. A threshold shift is the vacuum step of a blank, which is the same stack with a layer of HfO₂, less this stack's.", "check_against_measurements": "This method missed its check: for six elements, differences between mean shifts were 0.32 V off, where 0.25 was allowed and predicting no change gives 0.44. That supports a large change's direction, and not its size. The other quantities are unchecked. No measured shift was compared for Po.", "limits": "There is no silicon channel, gate metal or fixed charge, and the layer was put at the interface by hand. The potentials have no explicit long-range electrostatics. PET-MAD's energies favour large dipoles more than r²SCAN's do, so it probably exaggerates differences between layers. The slab's free faces can set its gap. The melt's height is fixed by an assumed volume for each oxide, which the added thickness mostly repeats.", "note": "This is one small glass. Its step scatters from glass to glass by 0.6 to 1.2 V, depending on the layer, so only the mean of many is a prediction. A state's shares are as the DFT code divides it among the atoms, and another division would give other shares.", "zero_of_the_shifts": "The blank only adds HfO₂ to HfO₂, which should shift nothing, yet its vacuum step lies 0.26 ± 0.05 V from that of the stack with no layer, for an unknown cause. So the zero of these shifts is unsure by about that much, and those from the blank were mostly more negative than the measured ones.", "threshold_shift_of_all_cells_V": {"mean": -0.785, "standard_error": 0.059, "cells": 126, "mean_from_the_stack_with_no_layer": -0.517}, "r2SCAN": {"vacuum_step_hafnia_less_silica_eV": -0.859, "slab_gap_eV": 2.737, "highest_filled_state_shares": {"Si": 0.0, "O": 0.95, "Hf": 0.05, "Po": 0.0}, "lowest_empty_state_shares": {"Si": 0.02, "O": 0.5, "Hf": 0.03, "Po": 0.46}, "threshold_shift_V": -1.283, "largest_force_left_eV_per_angstrom": 0.78, "dopants": {"Po": {"effective_coordination_number": 4.13, "oxygen_bond_angstrom": 2.141, "share_of_its_oxygens_on_Si": 0.31, "share_of_its_oxygens_on_Hf": 0.58}}, "Si_O_Si_bridges": 42, "oxygens_on_one_Si": 12, "O_O_bonds": 0}, "structure_from_the_learned_potentials": {"cell_angstrom": [10.5, 10.5, 30.0], "elements": "Si Si O O O Si O Si Si O O Si O O Si O O O O O O Si O O Si Si Si Si O O O Si O O O O Si O Si O O O O O Si O O O Si O O Si O Si O O Si O O O Si O Si O O O O O Si O Si O Hf O Hf O O O O O O O O O Hf Hf Hf Hf O O O O O O O Hf Hf Hf O O O O O Hf Hf O O O O Hf O Hf O O O Hf O Hf Hf O Hf O O Hf O O O O Hf Hf Hf O Hf O O O O O Hf O Hf O O O O Po Po Po Po Po O Po O O Po O O O O O O O O O O O Po O", "tags": "110100111011100001001011010000100110001000000011011111000101111100111011111111111121212121222112112221222221222212122122121212212121112121111222111111111111111111111111", "positions_angstrom": [[7.35, 6.709, 12.173], [5.784, 7.531, 9.746], [6.332, 1.3, 5.399], [2.776, 7.867, 11.651], [5.314, 8.679, 8.606], [4.929, 1.329, 6.253], [8.641, 3.03, 11.593], [7.649, 3.989, 10.747], [1.812, 9.619, 13.47], [9.841, 3.925, 7.126], [6.157, 3.449, 11.144], [10.12, 0.678, 14.756], [1.956, 0.921, 10.029], [1.359, 10.039, 5.645], [8.41, 9.022, 7.593], [3.289, 8.158, 5.826], [5.456, 6.79, 6.622], [6.485, 7.794, 11.21], [3.045, 9.826, 7.838], [9.927, 9.384, 7.164], [4.572, 6.542, 10.174], [8.284, 3.799, 7.588], [9.857, 0.689, 9.975], [8.112, 10.175, 11.654], [10.483, 0.13, 6.291], [10.192, 7.784, 12.173], [7.74, 1.018, 6.173], [6.879, 6.454, 7.317], [4.402, 2.863, 6.333], [0.426, 1.409, 7.161], [10.145, 1.127, 16.281], [3.821, 6.833, 6.605], [3.861, 0.31, 5.562], [9.509, 1.804, 13.713], [8.479, 4.673, 15.318], [8.003, 7.577, 6.988], [0.567, 2.962, 7.552], [3.082, 6.84, 8.083], [0.582, 1.727, 10.218], [7.867, 2.301, 7.16], [8.279, 9.181, 9.185], [9.19, 0.723, 5.42], [6.716, 6.516, 8.936], [3.444, 5.372, 5.978], [4.472, 10.071, 8.612], [1.948, 3.514, 6.978], [10.19, 4.34, 13.337], [4.282, 10.387, 10.189], [2.856, 9.693, 6.208], [8.703, 7.424, 12.714], [7.851, 5.509, 11.227], [3.463, 5.796, 9.267], [6.376, 9.081, 14.066], [10.053, 4.694, 14.94], [8.104, 3.951, 9.179], [0.556, 2.949, 9.17], [3.469, 4.04, 6.928], [8.973, 10.022, 14.523], [7.447, 10.14, 6.955], [0.51, 8.723, 13.183], [9.892, 2.955, 12.597], [2.639, 10.401, 12.333], [2.144, 6.368, 11.726], [3.081, 5.848, 13.027], [3.98, 4.497, 8.433], [5.157, 0.792, 7.786], [2.34, 5.457, 10.38], [0.613, 2.364, 11.72], [3.181, 0.722, 11.056], [7.414, 4.981, 6.892], [9.093, 9.829, 10.432], [10.127, 8.638, 10.802], [8.97, 3.637, 19.314], [9.53, 4.914, 17.916], [7.502, 7.199, 20.102], [8.77, 1.758, 18.52], [4.364, 4.779, 15.629], [6.978, 2.928, 19.848], [1.002, 5.338, 20.153], [3.991, 10.162, 18.91], [7.588, 6.994, 15.966], [9.42, 2.599, 20.996], [2.35, 9.594, 24.593], [5.829, 8.058, 20.935], [2.348, 2.909, 23.067], [4.213, 7.261, 19.979], [5.847, 8.158, 23.073], [0.715, 1.278, 20.442], [4.098, 6.755, 22.587], [4.035, 5.29, 20.111], [9.349, 9.59, 24.597], [7.597, 9.277, 22.78], [2.347, 1.533, 24.54], [9.333, 7.77, 20.919], [5.864, 6.541, 18.92], [4.1, 0.244, 24.164], [6.54, 5.234, 15.432], [1.022, 2.413, 17.106], [2.348, 6.784, 24.542], [0.598, 9.277, 22.777], [0.601, 6.756, 22.586], [1.053, 0.515, 18.417], [0.598, 4.027, 22.774], [5.848, 2.91, 23.067], [7.599, 0.243, 24.165], [2.346, 4.342, 24.594], [7.596, 6.757, 22.586], [8.282, 7.85, 18.362], [4.097, 1.506, 22.583], [7.598, 5.493, 24.166], [0.6, 1.505, 22.581], [9.348, 2.909, 23.067], [7.739, 5.216, 19.965], [5.849, 4.338, 24.596], [4.95, 7.244, 15.478], [4.098, 5.493, 24.168], [7.599, 1.505, 22.582], [9.421, 6.63, 17.098], [0.599, 5.493, 24.165], [9.349, 6.78, 24.54], [2.45, 4.136, 19.577], [4.098, 4.028, 22.779], [4.281, 2.874, 19.27], [9.348, 8.159, 23.071], [6.904, 0.791, 15.645], [4.101, 9.28, 22.776], [9.348, 1.529, 24.536], [3.383, 7.16, 18.04], [2.349, 8.16, 23.07], [5.819, 4.446, 19.105], [0.599, 0.244, 24.163], [2.413, 7.902, 20.8], [3.951, 1.152, 20.402], [0.657, 2.937, 19.029], [5.848, 9.587, 24.601], [6.367, 6.133, 13.339], [9.349, 4.34, 24.594], [2.331, 2.704, 20.972], [7.599, 1.116, 20.442], [7.286, 10.18, 19.017], [0.635, 7.216, 20.216], [5.849, 1.528, 24.534], [7.599, 4.028, 22.777], [5.845, 6.779, 24.542], [9.583, 10.467, 20.272], [9.161, 10.171, 18.243], [6.288, 8.709, 16.131], [5.17, 1.871, 15.84], [2.912, 5.968, 16.384], [7.365, 0.339, 13.513], [0.098, 6.152, 15.459], [2.76, 10.016, 17.356], [3.793, 2.154, 11.438], [4.572, 10.266, 16.178], [4.278, 7.637, 13.207], [4.556, 1.594, 13.888], [2.868, 8.699, 14.329], [0.359, 7.539, 18.238], [0.502, 3.57, 15.619], [6.378, 4.312, 17.255], [2.356, 4.308, 17.539], [1.153, 0.268, 14.428], [5.765, 0.69, 20.908], [0.552, 6.434, 11.937], [2.255, 0.188, 20.854], [6.249, 3.411, 14.368], [4.795, 3.407, 12.749], [2.771, 1.502, 16.726]]}, "structure_after_r2SCAN": {"cell_angstrom": [10.5, 10.5, 30.0], "elements": "Si Si O O O Si O Si Si O O Si O O Si O O O O O O Si O O Si Si Si Si O O O Si O O O O Si O Si O O O O O Si O O O Si O O Si O Si O O Si O O O Si O Si O O O O O Si O Si O Hf O Hf O O O O O O O O O Hf Hf Hf Hf O O O O O O O Hf Hf Hf O O O O O Hf Hf O O O O Hf O Hf O O O Hf O Hf Hf O Hf O O Hf O O O O Hf Hf Hf O Hf O O O O O Hf O Hf O O O O Po Po Po Po Po O Po O O Po O O O O O O O O O O O Po O", "tags": "110100111011100001001011010000100110001000000011011111000101111100111011111111111121212121222112112221222221222212122122121212212121112121111222111111111111111111111111", "positions_angstrom": [[7.411, 6.82, 12.1], [5.793, 7.548, 9.721], [6.332, 1.3, 5.399], [2.885, 8.046, 11.544], [5.314, 8.679, 8.606], [4.929, 1.329, 6.253], [8.567, 3.071, 11.581], [7.628, 4.078, 10.726], [1.858, 9.752, 13.474], [9.841, 3.925, 7.126], [6.103, 3.662, 11.097], [10.195, 0.902, 14.724], [1.961, 0.928, 10.053], [1.359, 10.039, 5.645], [8.41, 9.022, 7.593], [3.289, 8.158, 5.826], [5.456, 6.79, 6.622], [6.519, 7.884, 11.151], [3.045, 9.826, 7.838], [9.927, 9.384, 7.164], [4.613, 6.534, 10.171], [8.284, 3.799, 7.588], [9.85, 0.716, 9.989], [8.148, 10.18, 11.708], [10.483, 0.13, 6.291], [10.248, 7.903, 12.17], [7.74, 1.018, 6.173], [6.879, 6.454, 7.317], [4.402, 2.863, 6.333], [0.426, 1.409, 7.161], [10.228, 1.642, 16.131], [3.821, 6.833, 6.605], [3.861, 0.31, 5.562], [9.59, 1.917, 13.618], [8.484, 4.817, 15.116], [8.003, 7.577, 6.988], [0.567, 2.962, 7.552], [3.082, 6.84, 8.083], [0.586, 1.736, 10.212], [7.867, 2.301, 7.16], [8.279, 9.181, 9.185], [9.19, 0.723, 5.42], [6.716, 6.516, 8.936], [3.444, 5.372, 5.978], [4.472, 10.071, 8.612], [1.948, 3.514, 6.978], [10.164, 4.507, 13.145], [4.304, 10.41, 10.186], [2.856, 9.693, 6.208], [8.755, 7.513, 12.695], [7.925, 5.595, 11.199], [3.48, 5.808, 9.269], [6.362, 9.215, 14.038], [10.02, 5.031, 14.703], [8.104, 3.951, 9.179], [0.556, 2.949, 9.17], [3.469, 4.04, 6.928], [9.062, 10.207, 14.686], [7.447, 10.14, 6.955], [0.501, 8.97, 13.12], [9.879, 3.073, 12.504], [2.728, 10.542, 12.383], [2.272, 6.561, 11.715], [3.24, 6.085, 13.014], [3.98, 4.497, 8.433], [5.157, 0.792, 7.786], [2.378, 5.541, 10.425], [0.61, 2.46, 11.667], [3.228, 0.791, 11.037], [7.414, 4.981, 6.892], [9.076, 9.857, 10.437], [10.139, 8.671, 10.757], [8.72, 4.291, 18.944], [9.441, 5.719, 17.75], [7.328, 7.907, 19.761], [8.338, 2.472, 18.145], [4.367, 4.856, 15.454], [6.729, 3.611, 19.786], [0.872, 6.026, 19.8], [3.774, 10.42, 18.75], [7.523, 7.177, 15.784], [9.224, 3.319, 20.618], [2.148, 10.293, 24.246], [5.632, 8.638, 20.55], [2.146, 3.609, 22.721], [3.982, 8.096, 19.518], [5.646, 8.858, 22.727], [0.527, 1.929, 20.144], [3.896, 7.455, 22.241], [3.924, 6.04, 19.647], [9.148, 10.289, 24.251], [7.396, 9.977, 22.434], [2.146, 2.233, 24.193], [9.119, 8.5, 20.526], [5.721, 7.415, 18.29], [3.898, 0.944, 23.818], [6.531, 5.344, 15.223], [1.148, 2.939, 16.918], [2.147, 7.483, 24.196], [0.396, 9.976, 22.431], [0.399, 7.456, 22.24], [1.153, 1.159, 18.229], [0.396, 4.726, 22.428], [5.646, 3.61, 22.721], [7.398, 0.942, 23.819], [2.144, 5.042, 24.248], [7.395, 7.457, 22.24], [8.122, 8.58, 17.867], [3.895, 2.206, 22.237], [7.397, 6.193, 23.82], [0.399, 2.205, 22.235], [9.147, 3.609, 22.721], [7.449, 5.944, 19.602], [5.648, 5.038, 24.25], [4.918, 7.288, 15.292], [3.896, 6.193, 23.822], [7.398, 2.205, 22.236], [9.465, 7.293, 16.752], [0.397, 6.192, 23.819], [9.147, 7.48, 24.194], [2.336, 4.829, 19.325], [3.897, 4.727, 22.433], [4.151, 3.47, 19.073], [9.147, 8.859, 22.725], [6.971, 0.943, 15.708], [3.9, 9.979, 22.43], [9.147, 2.229, 24.19], [3.182, 7.737, 17.557], [2.148, 8.859, 22.724], [5.615, 5.02, 18.873], [0.398, 0.944, 23.817], [2.226, 8.552, 20.448], [3.738, 1.712, 20.164], [0.422, 3.563, 18.682], [5.646, 10.287, 24.255], [6.34, 6.322, 13.222], [9.147, 5.04, 24.248], [2.127, 3.349, 20.632], [7.35, 1.753, 20.162], [7.019, 10.772, 18.703], [0.451, 7.881, 19.932], [5.648, 2.227, 24.188], [7.397, 4.727, 22.431], [5.644, 7.478, 24.196], [9.343, 11.216, 19.854], [8.815, 10.944, 17.845], [6.184, 8.624, 16.403], [5.174, 1.95, 15.849], [2.97, 6.267, 15.976], [7.409, 0.376, 13.591], [-0.078, 6.583, 15.088], [2.607, 10.417, 17.133], [3.869, 2.212, 11.381], [4.489, 10.496, 16.129], [4.427, 7.89, 13.131], [4.664, 1.694, 13.879], [2.888, 8.776, 14.29], [0.248, 8.34, 17.953], [0.621, 4.107, 15.436], [6.445, 4.712, 17.153], [2.364, 4.782, 17.336], [1.226, 0.378, 14.502], [5.552, 1.193, 20.607], [0.694, 6.609, 12.024], [2.053, 0.818, 20.659], [6.327, 3.598, 14.152], [4.782, 3.507, 12.716], [2.889, 1.934, 16.536]]}, "run_times": ["melt and quench of 2 cells with the learned potential PET-MAD, 64 runs (168 atoms): 2,073 to 5,626 s each on 4 vCPUs (AMD EPYC, Intel Xeon).", "r²SCAN relaxation, 128 runs (168 atoms): 518 to 2,267 s each on 16 vCPUs (AMD EPYC, Intel Xeon).", "HSE06 single point, 4 runs (168 atoms): 678 to 897 s each on 16 vCPUs (AMD EPYC)."]}